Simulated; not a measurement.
{"formula": "Ba2IrPdAl4", "space_group": "Amm2", "property": "electric field gradients and quadrupole couplings", "method": {"name": "r²SCAN", "program": "our DFT code", "known_error": "These runs use's own PAW data, which differ from the ground state's."}, "notes": ["The gradients are for atoms at rest. Vzz is the tensor's principal value of largest size. A coupling is the size of eQVzz/h, for the isotope's tabulated quadrupole moment Q (Stone, IAEA, INDC(NDS)-0833, 2021). A site's number counts its element's sites in the structure's order.", "Spin–orbit coupling is left out, which can move the gradients at and beside Ir. In our tests it moved some heavy elements' by next to nothing, and Bi's in Bi₂Se₃ by over half."], "values": {"sites": {"Ba1": {"Vzz_1e21_V_per_m2": -17.3, "asymmetry": 0.68, "isotope": "137Ba", "quadrupole_coupling_size_MHz": 98.5, "highest_NQR_line_MHz": 52.9}, "Ba2": {"Vzz_1e21_V_per_m2": -13.4, "asymmetry": 0.7, "isotope": "137Ba", "quadrupole_coupling_size_MHz": 76.6, "highest_NQR_line_MHz": 41.3}, "Ir": {"Vzz_1e21_V_per_m2": 28.4, "asymmetry": 0.15, "Vzz_axis": "along c", "isotope": "191Ir", "quadrupole_coupling_size_MHz": 560, "highest_NQR_line_MHz": 281}, "Pd": {"Vzz_1e21_V_per_m2": 8.17, "asymmetry": 0.06, "isotope": "105Pd", "quadrupole_coupling_size_MHz": 130, "highest_NQR_line_MHz": 39.1}, "Al1": {"Vzz_1e21_V_per_m2": 3.97, "asymmetry": 0.47, "isotope": "27Al", "quadrupole_coupling_size_MHz": 14.1, "highest_NQR_line_MHz": 4.06}, "Al2": {"Vzz_1e21_V_per_m2": 3.28, "asymmetry": 0.38, "isotope": "27Al", "quadrupole_coupling_size_MHz": 11.6, "highest_NQR_line_MHz": 3.4}}}, "structure": {"cell": {"a": 7.377, "b": 4.292, "c": 12.309}, "sites": [["Ba", "2a", 0, 0, 0], ["Ba", "2b", 0.5, 0, 0.0817], ["Ir", "2a", 0, 0, 0.2583], ["Pd", "2b", 0.5, 0, 0.8203], ["Al", "4c", 0.1815, 0, 0.7346], ["Al", "4c", 0.3088, 0, 0.3478]], "relaxed_in": "r²SCAN", "starting_structure": "a calculated one from the Open Quantum Materials Database"}, "ground_state": {"method": "r²SCAN", "program": "our DFT code", "energy_above_hull_meV_per_atom": 1, "magnetic_order": "none"}, "notes_on_the_results": {"notes": ["By Löwdin's projections in our DFT code, Ir's d orbitals hold 8.24 electrons, and dxy + dx²−y² − (dxz + dyz)/2 − dz² is −0.10, with z along the axis of Vzz. These counts move charge from anions to cations, so they compare only between sites with like neighbours, and to about 0.03 electron. A positive imbalance makes Vzz more positive, but uneven p orbitals, which aren't counted, often outweigh it.", "The gradient at Pd is what is left of large parts that cancel. In our repeats of gradients over 0.3 × 10²¹ V/m² that passed our other checks, our DFT code's and VASP's sizes differed by over a quarter at 3 of 36 sites of Pd.", "The gradient at Ir is less sure than the known error says.", "At Ba1, Ba2, Pd, Al1 and Al2, a coarser mesh of k-points may change the gradient by up to a quarter, or by 0.04 × 10²¹ V/m² where it is small."]}, "run_times": {"this_property": ["Our DFT code, r²SCAN single point with electric field gradients (8 atoms, 2,100 k-points): 3.0 min on 4 vCPUs (Intel Xeon).", "Our DFT code, r²SCAN single point with electric field gradients on a coarser k-mesh as a check (8 atoms, 1,120 k-points): 42 s on 4 vCPUs (Intel Xeon).", "Our DFT code, r²SCAN single point (8 atoms, 480 k-points): 37 s on 4 vCPUs (AMD EPYC).", "Together these used 17 vCPU-minutes."]}}